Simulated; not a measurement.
{"formula": "CuZnCoF6", "space_group": "C2/c", "property": "Bader charges", "method": {"name": "r²SCAN+U (U = 2.3 eV on Co), with Bader's analysis of the density", "program": "our DFT code", "known_error": "In our tests on over 100 crystals, our DFT code's and VASP's mean charges of an element differed by 0.01 e in the median, and by about 0.3 e at most, in perchlorates, where our DFT code's match a calculation with all the electrons."}, "notes": ["A Bader charge is not an oxidation state: in a salt it's usually smaller, and in an alloy it also counts how the atoms share the space.", "Our own script averages the atoms' charges, and gives any maximum of the density on a bond between two like atoms of a non-metal or metalloid to those atoms.", "The remaining notes are on the crystal's structure and ground state.", "r²SCAN+U can choose the wrong magnetic order, or give one to a crystal that really has none."], "caution": "The crystal's structure or ground state is in some doubt; see the notes after the results.", "structure": {"cell": {"a": 5.088, "b": 9.118, "c": 8.843, "beta": 91.4}, "sites": [["Cu", "4a", 0, 0, 0], ["Zn", "4e", 0, 0.3217, 0.25], ["Co", "4e", 0, 0.653, 0.25], ["F", "8f", 0.1622, 0.1492, 0.3767], ["F", "8f", 0.1791, 0.4908, 0.3724], ["F", "8f", 0.1809, 0.1849, 0.8648]], "relaxed_in": "r²SCAN+U (U = 2.3 eV on Co)", "starting_structure": "a calculated one from the Alexandria database"}, "values": {"mean_charges_e": {"Cu": 1.44, "Zn": 1.52, "Co": 1.55, "F": -0.75}, "mean_basin_volumes_Å3": {"Cu": 9.2, "Zn": 8.6, "Co": 9.1, "F": 12.6}}, "ground_state": {"method": "r²SCAN+U", "program": "our DFT code", "energy_above_hull_meV_per_atom": 49, "magnetic_order": "antiferromagnetic", "kind_of_order_is_decided_in_this_method": false}, "notes_on_the_results": {"notes": ["The remaining notes are on the crystal's structure and ground state.", "The crystal's relaxation began in space group P-31c with 18 atoms in the primitive cell, and didn't keep that symmetry.", "The magnetic order is undecided, since the lowest states are too close to rank with confidence.", "The crystal has moments on Cu, which has no U, and in our tests on such compounds the gap in r²SCAN+U was typically a third of HSE06's."]}, "run_times": {"this_property": ["Our DFT code, r²SCAN+U single point with Bader charges (36 atoms, 160 k-points, spin-polarised): 1.8 min on 16 vCPUs (AMD EPYC)."]}}